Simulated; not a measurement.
{"formula": "Er(ClO4)3·H2O", "space_group": "P-1", "property": "effective masses", "method": {"name": "r²SCAN without spin–orbit coupling or phonons, as the bare bands' conductivity masses, averaged over each edge's carriers at 300 K", "program": "Our DFT code and BoltzTraP2 26.3.1"}, "notes": ["A carrier's mass is the harmonic mean over directions.", "The distance to the next band is the least at one k-point, among the states within 0.1 eV of the edge.", "A density-of-states mass gives the effective density of states at 300 K, and can lie under the conductivity mass where a band isn't parabolic.", "Real 4f levels, which are left out, can lie within the gap, and then take the place of a band edge.", "Values are capped at 50 mₑ. A heavier mass is only rough, and the interpolation's noise can make it far too light.", "Coordinates of k are in the reciprocal axes of the conventional cell.", "The remaining notes are on the crystal's structure and ground state.", "Er is calculated as trivalent, with its 4f electrons held in the core, so their moment and levels are left out. Its PAW file is pslibrary's, regenerated with an added f projector that was set by agreement with VASP.", "The gap in r²SCAN is usually too narrow, but the 4f levels that are left out, above all Pr's and Tb's, can really lie inside a wide gap, and make the real one narrower still."], "caution": "Some of these results are doubtful; see the notes after them.", "values": {"electron_mass_mₑ": 5.8, "electron_masses_by_direction_mₑ": {"at 13° from [110]": 3.1, "at 21° from the normal to the bc plane": 8.3, "at 19° from the normal to the ab plane": 12}, "electron_density_of_states_mass_mₑ": 6.7, "effective_density_of_conduction_states_at_300_K_per_cm3": 4.3e+20, "conduction_bottom_at": "near k = (−0.14, 0.02, 0.14)", "distance_to_the_next_conduction_band_eV": 0.12, "hole_mass_mₑ": "over 50", "hole_masses_by_direction_mₑ": {"at 18° from [1−10]": 42, "at 18° from [01−1]": "over 50", "at 13° from [111]": "over 50"}, "hole_density_of_states_mass_mₑ": 27, "effective_density_of_valence_states_at_300_K_per_cm3": 3.4e+21, "valence_top_at": "zone-boundary point k = (0.5, 0, 0)", "distance_to_the_next_valence_band_eV": 0.0}, "structure": {"cell": {"a": 6.668, "b": 8.047, "c": 9.441, "alpha": 76.76, "beta": 75.51, "gamma": 78.6}, "sites": [["Er", "2i", 0.1408, 0.1816, 0.1864], ["H", "2i", 0.1988, 0.4762, 0.301], ["H", "2i", 0.3321, 0.3135, 0.3772], ["Cl", "2i", 0.2086, 0.4114, 0.8044], ["Cl", "2i", 0.2793, 0.8336, 0.4866], ["Cl", "2i", 0.2953, 0.8208, 0.985], ["O", "2i", 0.0636, 0.5596, 0.8542], ["O", "2i", 0.1074, 0.3272, 0.7311], ["O", "2i", 0.1101, 0.8771, 0.9221], ["O", "2i", 0.1686, 0.8567, 0.6375], ["O", "2i", 0.201, 0.7057, 0.4433], ["O", "2i", 0.23, 0.3518, 0.3145], ["O", "2i", 0.2561, 0.2932, 0.9402], ["O", "2i", 0.2743, 0.9199, 0.1007], ["O", "2i", 0.2387, 1.0012, 0.3885], ["O", "2i", 0.3167, 0.6423, 0.0469], ["O", "2i", 0.397, 0.4668, 0.7154], ["O", "2i", 0.4984, 0.7965, 0.4825], ["O", "2i", 0.4739, 0.8631, 0.8667]], "relaxed_in": "r²SCAN", "starting_structure": "a calculated one from the Materials Project"}, "ground_state": {"method": "r²SCAN", "program": "our DFT code", "energy_above_hull_meV_per_atom": 96, "magnetic_order_without_4f_moments": "none"}, "notes_on_the_results": {"notes": ["Holes, whose edge lies at the zone-boundary point k = (0.5, 0, 0): 41.9 mₑ at 18° from [1−10], 58 at 18° from [01−1] and 140 at 13° from [111], with a harmonic mean of 62. Their density-of-states mass, with all bands and valleys, is 26.5 mₑ. At the edge's own wavevector, the next band lies 0.02 eV lower. Among the states within 0.1 eV of the edge, that vertical distance falls to zero."], "on_the_method": {"known_error": "We have no test on bands as narrow as its electrons' and holes', whose masses depend strongly on the functional, and whose real carriers often hop as small polarons."}}, "run_times": {"this_property": ["Our DFT code, r²SCAN single point with band energies, 5 runs (38 atoms, 24 k-points): from 8 s (bands at 1 k-point) to 49 s (bands at 320 k-points) on 16 vCPUs (AMD EPYC), summing to 2.6 min.", "BoltzTraP2, band interpolation and Boltzmann transport (38 atoms, 17 bands, 327 irreducible k-points): 6 s on 4 vCPUs (AMD EPYC).", "Together these used 42 vCPU-minutes."]}}